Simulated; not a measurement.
{"formula": "EuSn2Br6", "space_group": "R-3m", "property": "Mössbauer parameters", "of": {"nucleus": "151Eu"}, "method": {"name": "r²SCAN+rVV10", "program": "dft", "known_error": "In our tests its isomer shifts missed 26 measured ones by 1.3 mm/s on average, of a range of 14."}, "notes": ["The parameters are for atoms at rest. Velocities are for the γ ray of 21.54 keV. The coupling is eQVzz, for the ground level's tabulated quadrupole moment Q of +903 mb (Stone, IAEA, INDC(NDS)-0833, 2021).", "The isomer shift is against EuF₃, from the density at the nucleus by a straight line that is fitted to the measured shifts of 26 sites. It spreads the shifts of Eu(II) about half as widely again as they are measured. For Eu(III) it has held only in oxides and a fluoride. Beside Cl and Br, r²SCAN left that ion partly divalent, and its shift 4 mm/s too low. We haven't compared this nucleus's calculated couplings with measured ones.", "Spin–orbit coupling is left out, which can move the gradients at and beside Eu and Sn. In our tests it moved some heavy elements' by next to nothing, and Bi's in Bi₂Se₃ by over half.", "The gradients are those of the magnetic state, whose order, uneven filling of the orbitals or slight distortion can give a site a gradient or an asymmetry that the structure's symmetry forbids.", "In a metal, Eu that is really trivalent or of intermediate valence can come out too nearly divalent, with a shift that is several mm/s too low.", "The remaining notes are on the crystal's structure and ground state.", "r²SCAN can make the volume of a compound of divalent Eu 5% too small."], "caution": "The crystal's structure or ground state is in some doubt; see the notes after the results.", "values": {"sites": {"Eu": {"isomer_shift_mm_per_s": -13.1, "quadrupole_coupling_mm_per_s": 4.62, "Vzz_1e21_V_per_m2": 3.67, "asymmetry": 0, "Vzz_axis": "along c"}}}, "structure": {"cell": {"a": 4.368, "c": 55.989}, "sites": [["Eu", "3a", 0, 0, 0], ["Sn", "6c", 0, 0, 0.4446], ["Br", "6c", 0, 0, 0.0821], ["Br", "6c", 0, 0, 0.193], ["Br", "6c", 0, 0, 0.3044]], "relaxed_in": "r²SCAN+rVV10", "starting_structure": "a calculated one, made by putting other elements into a structure from the Materials Project or the Crystallography Open Database and relaxing it with the learned potential PET-OMat"}, "ground_state": {"method": "r²SCAN+rVV10", "program": "dft", "energy_above_hull_meV_per_atom": 58, "magnetic_order": "ferromagnetic", "kind_of_order_is_decided_in_this_method": false}, "notes_on_the_results": {"notes": ["No hyperfine field is given, since in our tests at Eu and Gd its contact part was 3 to 8 times the whole measured field.", "The remaining notes are on the crystal's structure and ground state.", "The magnetic order is undecided, since the lowest states are too close to rank with confidence.", "r²SCAN puts europium's filled 4f states too high, which often closes a gap, and then makes its magnetic order unreliable. In that functional the crystal's electrons nearly fill whole bands, so the real one may well be a semiconductor.", "Spin–orbit coupling takes the ground state's density of states at the Fermi level from 0.19 to 0.07 per eV per atom.", "r²SCAN+rVV10 can choose the wrong magnetic order in a metal."]}, "run_times": {"this_property": ["r²SCAN+rVV10 single point with electric field gradients, 2 runs (9 atoms, spin-polarised): 49 s (675 k-points) and 2.0 min (1,600 k-points) on 16 vCPUs (Intel Xeon)."]}}